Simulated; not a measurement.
{"formula": "La2ZnPdO6", "space_group": "P2_1/c", "property": "point defect", "of": {"defect": "F on O's site", "site": ["O", "4e", 0.3409, 0.213, 0.0456]}, "method": {"name": "HSE06 supercell at one k-point, with the atoms held where r²SCAN left them after a search in PBEsol, and corrected for its size", "program": "VASP 6.6.1, with our DFT code for the band gap and the permittivities, and pydefect 0.10.1 for the correction"}, "notes": ["Only the nearest neighbours are listed, so longer bonds may be left out.", "The remaining notes are on the crystal's structure and ground state.", "The gap of an oxide of Zn, Cd, In or tetravalent Sn in r²SCAN is often half the real one."], "caution": "Some of these results are doubtful; see the notes after them.", "values": {"host_band_gap_eV": 2.94, "stable_charges": [1, 0, -1], "transition_levels": [{"charges": "+1/0", "above_valence_band_eV": 1.83, "below_conduction_band_eV": 1.11}, {"charges": "0/-1", "above_valence_band_eV": 2.78, "below_conduction_band_eV": 0.16}]}, "structure": {"cell": {"a": 5.583, "b": 5.652, "c": 9.673, "beta": 125.22}, "sites": [["La", "4e", 0.2594, 0.0451, 0.7496], ["Zn", "2a", 0, 0, 0], ["Pd", "2d", 0.5, 0, 0.5], ["O", "4e", 0.169, 0.0186, 0.253], ["O", "4e", 0.2573, 0.7064, 0.0448], ["O", "4e", 0.3409, 0.213, 0.0456]], "relaxed_in": "r²SCAN", "starting_structure": "a calculated one from the Alexandria database"}, "ground_state": {"method": "r²SCAN", "program": "our DFT code", "energy_above_hull_meV_per_atom": 0, "magnetic_order": "none"}, "notes_on_the_results": {"notes": ["Charges from +1 to −1 were calculated, in a supercell of 80 atoms whose images lie 11.2 Å apart. There, at one mean-value k-point, away from Γ, VASP relaxed 13 defect structures with PBEsol, and then, with r²SCAN, the best at each charge that the defect held. A relaxation stops, often at its first step in the second functional, once it is predicted to gain under 4 meV more in the first or 8 meV in the second, and that gain is counted. One that runs out of steps may have up to 50 meV left. The size correction (after Kumagai and Oba) uses a static permittivity of 22 to 23 by axis. Of three sites it is on the one that is lowest at a charge of +1, by 0.03 and 0.04 eV in PBEsol. Its other charges were started only there, and on another site its levels may differ.", "VASP then ran HSE06 on three of the defect's structures and on the perfect cell, with the atoms held. Those are the states that were stable in r²SCAN or might become so, and the hybrid hasn't tested any other charge. The valence-band top is the perfect cell's highest level, moved by r²SCAN's step from its k-point to the true top, and the gap of 2.9 eV is HSE06's by our DFT code.", "As the Fermi level rises through the gap, the defect's charge goes from +1 to 0, then −1. (+1/0) lies 1.83 eV above the valence-band top and 1.11 eV below the conduction-band bottom. (0/−1) lies 2.78 eV above the valence-band top and 0.16 eV below the conduction-band bottom.", "Counting from the valence-band top, the study from r²SCAN's energies, in the same gap, has (+1/0) at 2.14 eV; (0/−1) at 2.84 eV.", "At a charge of +1, it has 1 Pd at 2.09 Å, 1 Zn at 2.21 Å and 3 La at 2.54 to 2.86 Å, where O had 1 Pd at 2.02 Å, 1 Zn at 2.07 Å and 3 La at 2.44 to 2.79 Å. At a charge of 0, with one unpaired electron and 63% of the atoms' spin on one Pd, it has 1 Zn at 2.07 Å, 1 Pd at 2.28 Å and 3 La at 2.47 to 2.86 Å, where O had 1 Pd at 2.02 Å, 1 Zn at 2.07 Å and 3 La at 2.44 to 2.79 Å. At a charge of −1, it has 1 Zn at 2.00 Å, 1 Pd at 2.38 Å and 3 La at 2.41 to 2.85 Å, where O had 1 Pd at 2.02 Å, 1 Zn at 2.07 Å and 3 La at 2.44 to 2.79 Å, and lies 0.3 Å off the site.", "At a charge of −1, HSE06 leaves a force of 1.1 eV/Å, net of any in the perfect cell, on an atom, so that state might gain up to some tenths of an eV by relaxing.", "In the study in r²SCAN, the last electron at a charge of −1 is bound hardly more deeply, if at all, than one that traps itself in the perfect crystal, which gains perhaps 0.21 eV with its self-interaction avoided. So it may belong or pass to the host, and that charge may not be stable. In such a compound of Pd, HSE06's gap may be too wide as well as too narrow, and the levels' depths err with it."], "on_the_method": {"known_error": "Twenty donors' levels were 0.13 eV from measured ones on average, but the eight deeper than 0.1 eV were 0.3 off and the worst 1.2."}}, "run_times": {"this_property": ["Our DFT code, r²SCAN single point (20 atoms, 36 k-points): 16 s on 4 vCPUs (Intel Xeon).", "Our DFT code, HSE06 single point (20 atoms, 32 k-points): 1.9 min on 16 vCPUs (Intel Xeon).", "Our DFT code, r²SCAN single point with band energies (20 atoms, 72 k-points, bands at 4 k-points): 24 s on 4 vCPUs (Intel Xeon).", "Our DFT code, r²SCAN DFPT Γ-point phonons, permittivity and Born charges with their ground state (20 atoms, 75 k-points, further k-points of its own for the field's response): 82 s on 16 vCPUs (Intel Xeon).", "pydefect, finite-size charge corrections, 14 runs: 1 to 3 s each on 4 vCPUs (AMD EPYC), summing to 23 s.", "Its runs, timed or not, include those on the perfect crystal, and the semilocal search for the defect's structures."]}}